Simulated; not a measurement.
{"formula": "ZnCrTi(PO4)3", "space_group": "R3c", "property": "piezoelectric response", "method": {"name": "r²SCAN+U (U = 1 eV on Cr and 1.4 eV on Ti), from the Berry phases and stresses of strained cells, the Born charges and the vibrations at Γ, at 0 K, with those charges from Berry phases, and with the electronic permittivity in HSE06, in its magnetic order", "program": "dft", "known_error": "In our tests of r²SCAN on three crystals like wurtzite, d₃₃ was 2 to 20% from the measured one, and a soft crystal's coefficients, or those whose electrons' and atoms' parts largely cancel, can be much further off; none of those tests was on a magnet."}, "notes": ["Perturbation theory here doesn't take r²SCAN with spin, so the electronic permittivity, on which k² and g rest in part, is HSE06's. In our tests HSE06's electronic permittivity was 5% below the measured one in MnO, and 7 to 25% below PBEsol+U's in four oxides.", "The coefficients are the independent ones of one domain, in Voigt's notation, with x along a and y in the plane of a and b. e is for a held strain, and d for a free crystal. Both change sign in the inverted crystal.", "The remaining notes are on the crystal's structure and ground state.", "In our tests on oxides, the gap in r²SCAN with a U missed measured ones by 0.5 eV on average, and was about as often too wide as too narrow.", "r²SCAN+U can choose the wrong magnetic order, or give one to a crystal that really has none."], "caution": "Some of these results are doubtful; see the notes after them.", "values": {"largest_longitudinal_e_C_per_m2": 0.12, "largest_longitudinal_d_pC_per_N": 0.5, "largest_shear_d_pC_per_N": 1.0, "size_of_hydrostatic_d_pC_per_N": 0.5, "largest_longitudinal_g_mV_m_per_N": 6.3, "largest_thickness_coupling_k2_percent": 0.1, "largest_shear_thickness_coupling_k2_percent": 0.1, "largest_clamped_film_e31f_C_per_m2": 0.1, "largest_harvesting_figure_GPa": 0.1, "e_C_per_m2": {"e15": -0.01, "e22": 0.07, "e31": -0.05, "e33": -0.12}, "d_pC_per_N": {"d15": -0.3, "d22": 0.5, "d31": 0.0, "d33": -0.5}, "elastic_constants_GPa": {"C11": 261, "C12": 120, "C13": 96.3, "C33": 220, "C44": 53.2, "C14": -4.3}}, "structure": {"cell": {"a": 8.516, "c": 20.511}, "sites": [["Zn", "6a", 0, 0, 0.0003], ["Cr", "6a", 0, 0, 0.1399], ["Ti", "6a", 0, 0, 0.3549], ["P", "18b", 0.0003, 0.2936, 0.2476], ["O", "18b", 0.0051, 0.1925, 0.3093], ["O", "18b", 0.0209, 0.1835, 0.9232], ["O", "18b", 0.1412, 0.4685, 0.8537], ["O", "18b", 0.1668, 0.4852, 0.2417]], "relaxed_in": "r²SCAN+U (U = 1 eV on Cr and 1.4 eV on Ti)", "starting_structure": "a calculated one from the Materials Project"}, "ground_state": {"method": "r²SCAN+U", "program": "dft", "energy_above_hull_meV_per_atom": 8, "magnetic_order": "ferromagnetic", "kind_of_order_is_decided_in_this_method": false}, "notes_on_the_results": {"notes": ["The longitudinal e is largest in size along c, at −0.12 C/m². Of that, −0.10 comes from the electrons with the atoms held, and −0.02 from the atoms' shifts.", "A plate's most nearly longitudinal thickness vibration has a coupling k² of up to 0.1%, with the plate's normal along c. Along it, the static permittivity with the cell held is 9.3, and the stiffness against stretching is 220 GPa. A shear thickness vibration's k² is up to 0.1%, with the normal along a. Its motion is along (x, y, z) = (0.00, 0.97, −0.23), with an e of 0.06 C/m² in size and a stiffness at zero field of 71.3 GPa. The static permittivity along that normal is 11.3.", "In a film that its substrate holds in the plane, the transverse coefficient e₃₁,f, which is the charge on its faces for a stretch in the plane, is up to 0.10 C/m² in size, with the film's normal along (x, y, z) = (0.00, 0.99, 0.13). With that normal, e₃₁,f is −0.10 C/m² for a stretch along (x, y, z) = (1.00, 0.00, 0.00), against −0.03 for one across that. Of the −0.10, +0.01 comes from the electrons with the atoms held, and −0.11 from the atoms' shifts, to which the vibration at 985 cm⁻¹ (65% O and 35% P, by kinetic energy) gives −0.32. The harvesting figure e₃₁,f²/ε is up to 0.10 GPa, with the normal along (x, y, z) = (0.00, 0.99, 0.15), where the film's relative permittivity is 11.3.", "In size, the largest longitudinal d is 0.5 pC/N, along c. The largest voltage coefficient g of a plate with electrodes on its faces, which is d over the free crystal's permittivity, both along its normal, is 6.3 mV m/N, along c. The largest shear coefficient of any cut is 1.0 pC/N in size, with the field along a, and the shear in a plane that contains the field. The hydrostatic coefficient, which is the polarisation that an equal pressure on all sides gives, is 0.5 pC/N in size. For a field along the polar axis, in whichever sense gives the larger result, the least of the three principal strain coefficients is 0.0 pC/N. That is no further from zero than its error of 0.8 pC/N, so its sign isn't settled.", "For comparison, the crystal was relaxed again and calculated wholly in PBEsol, with a U of 2.8 eV on Cr. Its volume there is the same. Its gap on the k-mesh is then 2.21 eV. That gives a largest longitudinal e of 0.19 C/m² and d of 1.0 pC/N. That relaxation, and any run in PBEsol with phonons or Berry phases, count in this record's times, but not in its values.", "The remaining notes are on the crystal's structure and ground state.", "The magnetic order is undecided, since the lowest states are too close to rank with confidence.", "The gap depends on the order: in r²SCAN+U and on the same k-points, another state, with opposed spins and no net moment, has a gap that is 0.08 eV wider."]}, "run_times": {"this_property": ["r²SCAN+U finite-difference Γ-point phonons with their ground state (36 atoms, 50 k-points, spin-polarised): 16 min on 16 vCPUs (Intel Xeon).", "r²SCAN+U single point with Berry-phase polarisation, 41 runs (36 atoms, spin-polarised): from 18 s (3×3×3 k-mesh) to 1.9 min (4×4×4 k-mesh) on 16 vCPUs, summing to 46 min.", "r²SCAN+U single point with Berry-phase polarisation (36 atoms, 3×3×3 k-mesh, spin-polarised): 74 s on 4 vCPUs (Intel Xeon).", "HSE06 single point (36 atoms, 16 k-points, spin-polarised): 2.0 min on 16 vCPUs (Intel Xeon).", "HSE06 DFPT permittivity and Born charges with their ground state (36 atoms, 16 k-points, further k-points of its own for the field's response, spin-polarised): 14 min on 32 vCPUs (Intel Xeon).", "PBEsol+U single point (36 atoms, 3×3×3 k-mesh, spin-polarised): 61 s on 4 vCPUs (Intel Xeon).", "PBEsol+U single point (36 atoms, 98 k-points, spin-polarised): 34 s on 16 vCPUs (Intel Xeon).", "PBEsol+U relaxation (36 atoms, 3×3×3 k-mesh, spin-polarised, 6 steps): 14 s on 16 vCPUs (AMD EPYC).", "PBEsol+U single point with band energies, 2 runs (36 atoms, 98 k-points, spin-polarised): 32 s (bands at 20 k-points) and 45 s (bands at 36 k-points) on 16 vCPUs.", "PBEsol+U DFPT Γ-point phonons, permittivity and Born charges with their ground state (36 atoms, 50 k-points, further k-points of its own for the field's response, spin-polarised): 4.2 min on 16 vCPUs (AMD EPYC).", "PBEsol+U single point with Berry-phase polarisation, 5 runs (36 atoms, 3×3×3 k-mesh, spin-polarised): 48 to 84 s each on 4 vCPUs (Intel Xeon), summing to 6.1 min.", "Together these used 27 vCPU-hours."]}}